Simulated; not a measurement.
{"formula": "MgNb2V2O8", "space_group": "C2", "property": "magnetic ground state among collinear orders", "method": {"name": "r²SCAN+U (U = 1 eV on V)", "program": "dft", "known_error": "On oxides and halides with a U in our tests, it told rightly whether a magnet has a net moment or is an antiferromagnet in 158 of 184, missed measured ordered moments by 0.3 μB on average, and gave an order to 10 of 11 that really have none. Its competing phases and elements may have used any of our builds. Put on one zero, their energies agreed within 0.13 meV per atom in nine of ten, but about one magnetic run in fifty ended in another state."}, "notes": ["The moments are spins alone, and a site's is that within a sphere whose radius is about 0.4 of its atom's shortest bond.", "A label such as V1 counts that element's sites, in the structure's order.", "In our tests on oxides, the gap in r²SCAN with a U missed measured ones by 0.5 eV on average, and was about as often too wide as too narrow."], "caution": "Some of these results are doubtful; see the notes after them.", "values": {"magnetic_order": "antiferromagnetic", "kind_of_order_is_decided_in_this_method": true, "net_moment_μB_per_formula_unit": 0.0, "site_moments_μB": {"V1": [2.07, -2.07], "V2": [2.12, -2.12]}, "list_of_orders": [{"order": "spins opposed in all of the V1–V2 pairs at 3.08 Å, none of the V1–V1 pairs at 4.99 Å and all of the V1–V2 pairs at 5.76 Å", "energy_meV_per_magnetic_atom": -39}, {"order": "spins opposed in all of the V1–V2 pairs at 3.08 Å, none of the V1–V1 pairs at 4.99 Å and none of the V1–V2 pairs at 5.76 Å", "energy_meV_per_magnetic_atom": -39}, {"order": "the ground state's order (spins opposed in all of the V1–V2 pairs at 3.08 Å, all of the V1–V1 pairs at 4.99 Å and half of the V1–V2 pairs at 5.76 Å)", "energy_meV_per_magnetic_atom": -39}, {"order": "parallel spins", "energy_meV_per_magnetic_atom": 0}]}, "structure": {"cell": {"a": 6.096, "b": 13.91, "c": 4.903, "beta": 126.67}, "sites": [["Mg", "2a", 0, 0, 0], ["Nb", "2a", 0, 0.6714, 0], ["Nb", "2b", 0, 0.8417, 0.5], ["V", "2a", 0, 0.2009, 0], ["V", "2b", 0, 0.3255, 0.5], ["O", "4c", 0.2005, 0.9256, 0.4281], ["O", "4c", 0.231, 0.7211, 0.4686], ["O", "4c", 0.2479, 0.5938, 0.9977], ["O", "4c", 0.2391, 0.8, 0.976]], "relaxed_in": "r²SCAN+U (U = 1 eV on V)", "starting_structure": "a calculated one from the Materials Project"}, "ground_state": {"method": "r²SCAN+U", "program": "dft", "energy_above_hull_meV_per_atom": 72}, "notes_on_the_results": {"notes": ["By their coarse meshes of k-points, the list's energies can be several meV off.", "Spins are opposed in all of the V1–V2 pairs at 3.00 Å. The spins form alternating (1 1 −2) layers, 2.3 Å apart.", "This is the lowest state found from ten collinear starts. The list's distances and energies, per V, are from rougher runs with fewer k-points, on the structure relaxed from parallel spins. With the two compared states relaxed and with the full k-points, this state lies 55 meV per V below parallel spins. The order that is lowest in the list ends 0.4 meV per V above this one. The list leaves out further states, from −23 up."]}}